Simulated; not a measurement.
{"formula": "SiC", "space_group": "F-43m", "property": "a dopant's or impurity's charge states, levels and formation energy", "of": {"defect": "Ti on C's site"}, "series": ["Guests on C's site in SiC (F-43m)", "Ti on C's site in different crystals"], "results": {"r²SCAN": {"method": {"name": "r²SCAN supercell at one k-point, searched from several starting structures in PBEsol, corrected for its size, and set against HSE06's band edges, with the energies of the states that are stable or nearly so from a larger supercell of 144 atoms", "program": "VASP 6.6.1 for the supercells and the alignment of the band edges, and our DFT code for the host's permittivities, gap in HSE06 and competing phases, with our own scripts for the search, the relaxations and the size correction", "known_error": "As it's run here, against 45 measured levels of 3d metals on a site (19 in Si or Ge), this method was 0.21 eV off on average, or 17% of the gap (101% at worst), and mostly too high, where guessing mid-gap is 24% off. Any that it didn't find in the gap (8) count as at its edge. That missed our pass mark, since it often mistook the change from one guest to another. As it's run here, 30 levels of 3d metals were 0.19 eV from measured ones on average, or 22% of their mean depth, and mostly too high. Any that it didn't find in the gap (1) count as at its edge. The tests of the method as it's run here weren't blind: the calculation, and our rules for which values count, were refined after results on those cases had been seen, though nothing was fitted to them. With earlier builds and no larger supercell, a blind test passed our mark on 28 levels of Ti to Cu, nearly all in tetrahedral semiconductors, whose depths were 0.18 eV from measured ones on average (21% of the mean depth), though both in gaps of over 3.5 eV were 0.8 eV too high. Formation energies were checked only for 8 interstitial 3d metals in Si, and were 0.43 eV (16%) from measured ones on average, and mostly too low.", "formation_energies": "They are VASP's, all lowered by 0.12 eV, which is our DFT code's difference from it on single points at a charge of +2, each with its own elements. That is because VASP's PAW files here are lighter."}, "values": {"host_band_gap_in_HSE06_eV": 2.23, "stable_charges": [3, 2, 1, 0], "transition_levels": [{"charges": "+3/+2", "above_valence_band_eV": 0.22, "below_conduction_band_eV": 2.01}, {"charges": "+2/+1", "above_valence_band_eV": 1.78, "below_conduction_band_eV": 0.45}, {"charges": "+1/0", "above_valence_band_eV": 2.06, "below_conduction_band_eV": 0.16}], "formation_energy_with_fermi_level_at_valence_band_top_eV": {"+4": 4.6, "+3": 4.42, "+2": 4.64, "+1": 6.42, "0": 8.48, "-1": 11.29}, "formation_energy_with_fermi_level_in_mid_gap_eV": 6.87, "growth_for_these_energies": {"favours_the_defect": "most", "chemical_potentials_from_elements_at_0_K_eV": {"Ti": -1.56, "C": -0.54}, "in_equilibrium_with": ["solid TiSi from the Materials Project"]}, "unpaired_electrons": {"+3": 1, "+2": 0, "+1": 1, "0": 0}, "capture_of_a_carrier": {"charge_before": 1, "captures": "hole", "zero_phonon_line_eV": 1.78, "relaxation_energy_eV": 0.21, "mean_phonon_energy_meV": 84, "huang_rhys_factor": 2.5, "classical_barrier_to_nonradiative_capture_eV": 3.01, "emission_peak_if_radiative_eV": 1.57, "emission_width_at_300_K_eV": 0.32}}, "bader_charges": {"method": "Bader's partition of r²SCAN's density in our DFT code, on VASP's structures and spins, in units of e. They are usually much smaller than formal charges.", "by_the_cell's_charge": {"+3": {"guest": 1.29, "atom_that_it_replaces": -2.89, "nearest_neighbours": [{"element": "Si", "count": 3, "mean_charge": 2.12, "in_the_perfect_crystal": 2.89}, {"element": "C", "count": 3, "mean_charge": -2.66, "in_the_perfect_crystal": -2.89}]}, "+2": {"guest": 1.24, "atom_that_it_replaces": -2.89, "nearest_neighbours": [{"element": "Si", "count": 3, "mean_charge": 1.98, "in_the_perfect_crystal": 2.89}, {"element": "C", "count": 3, "mean_charge": -2.67, "in_the_perfect_crystal": -2.89}]}, "+1": {"guest": 1.16, "atom_that_it_replaces": -2.89, "nearest_neighbours": [{"element": "Si", "count": 3, "mean_charge": 1.93, "in_the_perfect_crystal": 2.89}, {"element": "C", "count": 3, "mean_charge": -2.72, "in_the_perfect_crystal": -2.89}]}, "0": {"guest": 1.02, "atom_that_it_replaces": -2.89, "nearest_neighbours": [{"element": "Si", "count": 7, "mean_charge": 2.34, "in_the_perfect_crystal": 2.89}, {"element": "C", "count": 3, "mean_charge": -2.87, "in_the_perfect_crystal": -2.89}]}}}, "second_code": {"method": "Our DFT code repeated the stable states in r²SCAN as single points on VASP's structures and spins, with its own PAW files and its own energies of the elements. It then searched each for a lower electronic state, with the spin free and the atoms held. The structures, the band edges, any change in a larger supercell and any hydrogen-like estimate are taken from the first calculation, so those aren't checked.", "levels_above_valence_band": {"(+3/+2)": {"VASP_eV": 0.22, "dft_eV": 0.24, "difference_as_percent_of_the_gap": 0.8}, "(+2/+1)": {"VASP_eV": 1.78, "dft_eV": 1.79, "difference_as_percent_of_the_gap": 0.4}, "(+1/0)": {"VASP_eV": 2.06, "dft_eV": 2.08, "difference_as_percent_of_the_gap": 0.9}}, "formation_energy_from_the_elements_in_mid_gap": {"VASP_eV": 5.97, "dft_eV": 5.85, "difference_as_percent": -2.0}, "search_by_charge": {"+3": "It found no state more than 0.05 eV lower.", "+2": "It found no state more than 0.05 eV lower.", "+1": "It found no state more than 0.05 eV lower.", "0": "It found no state more than 0.05 eV lower."}}, "g0w0": {"method": "Our DFT code ran G₀W₀ from r²SCAN, without spin–orbit coupling, on the host's own cell, with a k-mesh of 6×6×6, and on the defect's closed shells, with the supercell's 72 sites and one k-point. A closed shell's quasiparticle gives the level with the atoms held, and our own code corrects that for the cell's size, taking its charge as a point. VASP's energy of the relaxation that follows is added where an electron leaves, and subtracted where one arrives. A level that takes several electrons at once is the mean of its steps. These levels weren't converged in the cell's size or checked against measurements, and a d or f level can depend strongly on the functional from which G₀W₀ starts.", "host's_gap_eV": 2.59, "levels": {"(+3/+2)": {"r²SCAN's_level_as_percent_of_HSE06's_gap": 10, "G₀W₀'s_level_above_its_valence_band_eV": 0.23, "as_percent_of_its_gap": 9, "steps": [{"from_charge": 2, "to_charge": 3, "G₀W₀'s_level_with_the_atoms_held_eV": -0.09, "r²SCAN's_relaxation_energy_eV": 0.35, "change_in_a_larger_supercell_eV": -0.03}]}, "(+2/+1)": {"r²SCAN's_level_as_percent_of_HSE06's_gap": 80, "G₀W₀'s_level_above_its_valence_band_eV": 1.78, "as_percent_of_its_gap": 69, "steps": [{"from_charge": 2, "to_charge": 1, "G₀W₀'s_level_with_the_atoms_held_eV": 2.03, "r²SCAN's_relaxation_energy_eV": 0.17, "change_in_a_larger_supercell_eV": -0.08}]}, "(+1/0)": {"r²SCAN's_level_as_percent_of_HSE06's_gap": 93, "G₀W₀'s_level_above_its_valence_band_eV": 2.18, "as_percent_of_its_gap": 84, "steps": [{"from_charge": 0, "to_charge": 1, "G₀W₀'s_level_with_the_atoms_held_eV": 1.8, "r²SCAN's_relaxation_energy_eV": 0.29, "further_fall_to_the_orientation_as_found_eV": -0.07, "note": "That relaxation is to the final state as relaxed again from its copy nearest the initial structure. The further fall is probably an artefact of this supercell and its k-point. It enters the level as a relaxation does, since the larger supercell's change counts from the orientation as found.", "change_in_a_larger_supercell_eV": 0.16}]}}}}, "HSE06": {"method": {"name": "HSE06 supercell at one k-point, with the atoms relaxed from where r²SCAN left them after a search in PBEsol, and corrected for its size, with r²SCAN's changes of energy in a larger supercell of 144 atoms", "program": "Our DFT code, after the semilocal runs in VASP 6.6.1, with our own scripts for the search, the relaxations and the size correction", "known_error": "As it's run here, against 45 measured levels of 3d metals on a site (19 in Si or Ge), this method was 0.18 eV off on average, or 16% of the gap (101% at worst), where guessing mid-gap is 24% off. Any that it didn't find in the gap (7) count as at its edge. That missed our pass mark, since it often mistook the change from one guest to another. As it's run here, 30 levels of 3d metals were 0.18 eV from measured ones on average, or 21% of their mean depth. Any that it didn't find in the gap (5) count as at its edge. The tests of the method as it's run here weren't blind: the calculation, and our rules for which values count, were refined after results on those cases had been seen, though nothing was fitted to them."}, "values": {"host_band_gap_eV": 2.23, "stable_charges": [3, 2, 1, 0], "transition_levels": [{"charges": "+3/+2", "above_valence_band_eV": 0.09, "below_conduction_band_eV": 2.14}, {"charges": "+2/+1", "above_valence_band_eV": 1.69, "below_conduction_band_eV": 0.54}, {"charges": "+1/0", "above_valence_band_eV": 2.05, "below_conduction_band_eV": 0.17}], "capture_of_a_carrier": {"charge_before": 1, "captures": "hole", "zero_phonon_line_eV": 1.69, "relaxation_energy_eV": 0.23, "mean_phonon_energy_meV": 84, "huang_rhys_factor": 2.7, "classical_barrier_to_nonradiative_capture_eV": 2.37, "emission_peak_if_radiative_eV": 1.46, "emission_width_at_300_K_eV": 0.34}}}, "DD-RSH-CAM": {"method": {"name": "DD-RSH-CAM supercell at one k-point, with the atoms relaxed from where r²SCAN left them after a search in PBEsol, and corrected for its size, with r²SCAN's changes of energy in a larger supercell of 144 atoms", "program": "Our DFT code, after the semilocal runs in VASP 6.6.1, with our own scripts for the search, the relaxations and the size correction", "known_error": "As it's run here, against 42 measured levels of 3d metals on a site (19 in Si or Ge), this method was 0.23 eV off on average, or 19% of the gap (89% at worst), where guessing mid-gap is 24% off. Any that it didn't find in the gap (7) count as at its edge. That missed our pass mark, since it often mistook the change from one guest to another. It gave no value for 3 more. As it's run here, 27 levels of 3d metals were 0.44 eV from measured ones on average, or 51% of their mean depth. We count that as a miss. Any that it didn't find in the gap (7) count as at its edge. It gave no value for 3 more, which may be the harder ones. The tests of the method as it's run here weren't blind: the calculation, and our rules for which values count, were refined after results on those cases had been seen, though nothing was fitted to them."}, "values": {"host_band_gap_eV": 2.44, "stable_charges": [3, 2, 1, 0], "transition_levels": [{"charges": "+3/+2", "above_valence_band_eV": 0.26, "below_conduction_band_eV": 2.18}, {"charges": "+2/+1", "above_valence_band_eV": 1.82, "below_conduction_band_eV": 0.62}, {"charges": "+1/0", "above_valence_band_eV": 2.24, "below_conduction_band_eV": 0.21}], "capture_of_a_carrier": {"charge_before": 1, "captures": "hole", "zero_phonon_line_eV": 1.82, "relaxation_energy_eV": 0.21, "mean_phonon_energy_meV": 83, "huang_rhys_factor": 2.5, "classical_barrier_to_nonradiative_capture_eV": 3.16, "emission_peak_if_radiative_eV": 1.61, "emission_width_at_300_K_eV": 0.32}}}}, "formation_energy_from_the_elements_in_mid_gap": {"about": "The guest comes from its element at 0 K, and any atom that it replaces returns to its own, so no compound limits their chemical potentials. The Fermi level is in the middle of HSE06's gap, and each method has its own lowest charge there. The elements have r²SCAN's structures and magnetic orders in each method, but for weak moments and moves worth under 0.05 eV, and any change that r²SCAN found in a larger supercell is added in each. Unless it's noted otherwise, the r²SCAN and rev-vdW-DF2 values are VASP's, shifted by our DFT code's difference from it on single points in r²SCAN. The HSE06 value comes from the same code and supercells as its levels, with no dispersion forces. The rev-vdW-DF2 value comes from single points in VASP on r²SCAN's structures and spins, at each charge within 0.5 eV of the lowest in r²SCAN. HSE06's and rev-vdW-DF2's formation energies haven't been checked against measurements. HSE06's value rests on elemental Ti, and a hybrid is poorly suited to a metal with partly filled d bands.", "r²SCAN": {"program": "VASP, shifted towards our DFT code", "charge": 2, "energy_eV": 5.85}, "HSE06": {"program": "our DFT code", "charge": 2, "energy_eV": 5.73, "by_charge_with_fermi_level_at_valence_band_top_eV": {"+3": 3.41, "+2": 3.5, "+1": 5.19, "0": 7.24}}, "rev-vdW-DF2": {"program": "VASP, shifted towards our DFT code", "charge": 2, "energy_eV": 5.62}, "agreement": {"on_the_sign": "they agree", "spread_eV": 0.23, "spread_as_percent_of_the_mean_size": 4}}, "explaining_quantities": {"about": "These are for the first supercell, and the charges that came out stable, except those whose energy is only an estimate. Each functional relaxes from the last one's structure, and stops once it's predicted to gain under 8 meV more (16 in r²SCAN, after its first step), so distances may be a few hundredths of an Å off its own minimum, or still the last one's. One k-point can split bonds that should be equal, by as much as 6% for a soft centre in a narrow gap, and so a splitting of that size doesn't show a real distortion. A guest's move off its site may be false too. Orbitals are Kohn–Sham ones at the supercell's one k-point, which misses the band edges, and count from that functional's own valence-band top with no correction for the cell's charge, so they aren't transition levels. The nearest atoms needn't all be bonded.", "host_band_edges_on_r²SCAN's_structure_with_the_mean_potentials_aligned": {"r²SCAN": {"valence_band_top_eV": 0.0, "conduction_band_bottom_eV": 1.72}, "HSE06": {"valence_band_top_eV": -0.49, "conduction_band_bottom_eV": 1.74}}, "host_static_permittivity_in_r²SCAN_principal_values": [9.9, 9.9, 9.9], "r²SCAN": {"moments_and_shares": "within VASP's atomic spheres", "nearest_atoms_of_the_replaced_atom_Å": {"Si": [1.89, 1.89, 1.89, 1.89]}, "by_charge": {"+3": {"nearest_atoms_Å": {"C": [2.05, 2.06, 2.08], "Si": [2.29, 2.29, 2.36]}, "guest_off_its_site_Å": 1.45, "largest_move_of_a_host_atom_Å": 0.39, "the_cell's_moment_μB": 1, "moment_on_the_guest_μB": 0.42, "highest_filled_orbital": {"eV": 0.27, "percent_on_the_guest": 45}, "lowest_empty_orbital": {"eV": 0.89, "percent_on_the_guest": 49}}, "+2": {"nearest_atoms_Å": {"C": [2.09, 2.09, 2.09], "Si": [2.27, 2.28, 2.28, 2.58, 2.59, 2.6]}, "guest_off_its_site_Å": 1.4, "largest_move_of_a_host_atom_Å": 0.34, "the_cell's_moment_μB": 0, "highest_filled_orbital": {"eV": 0.42, "percent_on_the_guest": 45}, "lowest_empty_orbital": {"eV": 1.94, "percent_on_the_guest": 52}}, "+1": {"nearest_atoms_Å": {"C": [2.08, 2.11, 2.13], "Si": [2.27, 2.28, 2.28, 2.55, 2.57, 2.57]}, "largest_move_of_a_host_atom_Å": 0.36, "the_cell's_moment_μB": 1, "moment_on_the_guest_μB": 0.34, "highest_filled_orbital": {"eV": 1.75, "percent_on_the_guest": 57}, "lowest_empty_orbital": {"eV": 2.07, "percent_on_the_guest": 49}}, "0": {"nearest_atoms_Å": {"Si": [2.26, 2.27, 2.28, 2.72, 2.72, 2.73, 2.73], "C": [2.28, 2.29, 2.29]}, "guest_off_its_site_Å": 1.11, "largest_move_of_a_host_atom_Å": 0.44, "the_cell's_moment_μB": 0, "highest_filled_orbital": {"eV": 1.43, "percent_on_the_guest": 48}, "lowest_empty_orbital": {"eV": 2.3, "percent_on_the_guest": 42}}}}, "HSE06": {"moments_and_shares": "Hirshfeld's and Voronoi's, in our DFT code", "nearest_atoms_of_the_replaced_atom_Å": {"Si": [1.89, 1.89, 1.89, 1.89]}, "by_charge": {"+3": {"nearest_atoms_Å": {"C": [2.03, 2.04, 2.07], "Si": [2.29, 2.3, 2.37]}, "guest_off_its_site_Å": 1.47, "largest_move_of_a_host_atom_Å": 0.4, "the_cell's_moment_μB": 1, "moment_on_the_guest_μB": 0.42, "highest_filled_orbital": {"eV": 0.31, "percent_on_the_guest": 28}, "lowest_empty_orbital": {"eV": 1.55, "percent_on_the_guest": 27}}, "+2": {"nearest_atoms_Å": {"C": [2.06, 2.07, 2.07], "Si": [2.29, 2.29, 2.29, 2.56, 2.57, 2.58]}, "guest_off_its_site_Å": 1.43, "largest_move_of_a_host_atom_Å": 0.34, "the_cell's_moment_μB": 0, "highest_filled_orbital": {"eV": 0.47, "percent_on_the_guest": 27}, "lowest_empty_orbital": {"eV": 2.55, "percent_on_the_guest": 17}}, "+1": {"nearest_atoms_Å": {"C": [2.06, 2.1, 2.11], "Si": [2.26, 2.26, 2.27, 2.55]}, "largest_move_of_a_host_atom_Å": 0.35, "the_cell's_moment_μB": 1, "moment_on_the_guest_μB": 0.38, "highest_filled_orbital": {"eV": 1.87, "percent_on_the_guest": 30}, "lowest_empty_orbital": {"eV": 2.7, "percent_on_the_guest": 11}}, "0": {"nearest_atoms_Å": {"Si": [2.26, 2.26, 2.26, 2.71, 2.72, 2.72, 2.73], "C": [2.27, 2.27, 2.28]}, "guest_off_its_site_Å": 1.12, "largest_move_of_a_host_atom_Å": 0.43, "the_cell's_moment_μB": 0, "highest_filled_orbital": {"eV": 1.61, "percent_on_the_guest": 26}, "lowest_empty_orbital": {"eV": 2.87, "percent_on_the_guest": 12}}}}, "DD-RSH-CAM": {"moments_and_shares": "Hirshfeld's and Voronoi's, in our DFT code", "nearest_atoms_of_the_replaced_atom_Å": {"Si": [1.89, 1.89, 1.89, 1.89]}, "by_charge": {"+3": {"nearest_atoms_Å": {"C": [2.03, 2.04, 2.07], "Si": [2.3, 2.31, 2.38]}, "guest_off_its_site_Å": 1.48, "largest_move_of_a_host_atom_Å": 0.4, "the_cell's_moment_μB": 1, "moment_on_the_guest_μB": 0.43, "highest_filled_orbital": {"eV": 0.33, "percent_on_the_guest": 27}, "lowest_empty_orbital": {"eV": 1.87, "percent_on_the_guest": 25}}, "+2": {"nearest_atoms_Å": {"C": [2.06, 2.07, 2.07], "Si": [2.29, 2.29, 2.29, 2.56, 2.57, 2.57]}, "guest_off_its_site_Å": 1.43, "largest_move_of_a_host_atom_Å": 0.34, "the_cell's_moment_μB": 0, "highest_filled_orbital": {"eV": 0.48, "percent_on_the_guest": 26}, "lowest_empty_orbital": {"eV": 2.82, "percent_on_the_guest": 14}}, "+1": {"nearest_atoms_Å": {"C": [2.05, 2.09, 2.1], "Si": [2.27, 2.27, 2.28, 2.55]}, "largest_move_of_a_host_atom_Å": 0.35, "the_cell's_moment_μB": 1, "moment_on_the_guest_μB": 0.35, "highest_filled_orbital": {"eV": 1.86, "percent_on_the_guest": 27}, "lowest_empty_orbital": {"eV": 2.95, "percent_on_the_guest": 10}}, "0": {"nearest_atoms_Å": {"C": [2.26, 2.26, 2.26], "Si": [2.27, 2.27, 2.27, 2.7, 2.71, 2.71, 2.75]}, "guest_off_its_site_Å": 1.13, "largest_move_of_a_host_atom_Å": 0.44, "the_cell's_moment_μB": 0, "highest_filled_orbital": {"eV": 1.62, "percent_on_the_guest": 24}, "lowest_empty_orbital": {"eV": 3.1, "percent_on_the_guest": 11}}}}}, "structure": {"host": {"relaxed_in": "r²SCAN", "relaxed_by": "our DFT code", "cell": {"a": 4.357}, "sites": [["Si", "4a", 0, 0, 0], ["C", "4c", 0.25, 0.25, 0.25]], "starting_structure": "a measured one from the Crystallography Open Database"}, "defect_in_r²SCAN": {"supercell_vectors_Å": [[0.0, -4.357, 8.713], [8.713, 0.0, 4.357], [-4.357, 8.713, 0.0]], "the_16_nearest_atoms_from_the_guest_by_charge_Å": {"+3": [["C", -0.83, 1.32, 1.33], ["C", 1.35, 1.3, -0.86], ["C", 1.35, -0.88, 1.33], ["Si", -2.25, 0.27, 0.32], ["Si", 0.34, 0.27, -2.25], ["Si", 0.39, -2.3, 0.38], ["Si", 0.28, 2.54, 0.25], ["Si", 0.26, 0.24, 2.55], ["Si", 2.57, 0.23, 0.24], ["Si", -1.88, -1.89, -1.89], ["C", -0.85, 1.36, -3.09], ["C", -3.08, 1.38, -0.86], ["C", -0.86, -3.1, 1.39], ["C", 1.41, -3.11, -0.87], ["C", -3.11, -0.89, 1.41], ["C", 1.43, -0.9, -3.1]], "+2": [["C", -0.82, 1.37, 1.34], ["C", 1.36, 1.35, -0.83], ["C", 1.36, -0.83, 1.36], ["Si", 0.33, -2.23, 0.33], ["Si", 0.32, 0.32, -2.23], ["Si", -2.23, 0.32, 0.31], ["Si", 0.28, 0.29, 2.55], ["Si", 2.56, 0.27, 0.27], ["Si", 0.3, 2.56, 0.27], ["Si", -1.81, -1.8, -1.81], ["C", 1.44, -0.84, -3.07], ["C", -3.09, -0.83, 1.43], ["C", 1.44, -3.08, -0.83], ["C", -0.84, -3.08, 1.44], ["C", -0.84, 1.43, -3.09], ["C", -3.09, 1.44, -0.84]], "+1": [["C", -0.82, 1.35, 1.34], ["C", 1.39, 1.34, -0.85], ["C", 1.4, -0.86, 1.35], ["Si", 0.34, -2.23, 0.3], ["Si", 0.34, 0.28, -2.23], ["Si", -2.25, 0.3, 0.3], ["Si", 0.29, 0.24, 2.52], ["Si", 0.31, 2.54, 0.24], ["Si", 2.55, 0.23, 0.24], ["Si", -1.79, -1.8, -1.81], ["C", -0.82, 1.4, -3.1], ["C", -3.09, 1.42, -0.86], ["C", -0.82, -3.1, 1.41], ["C", -3.09, -0.86, 1.42], ["C", 1.45, -0.87, -3.11], ["C", 1.44, -3.12, -0.85]], "0": [["Si", -2.09, -0.59, -0.61], ["Si", 0.61, -0.6, 2.1], ["Si", 0.6, 2.11, -0.62], ["C", 1.55, -1.54, 0.67], ["C", 1.53, 0.68, -1.56], ["C", -0.67, -1.55, -1.54], ["Si", 2.65, -0.43, -0.46], ["Si", 0.43, -2.65, -0.44], ["Si", -1.57, 1.59, 1.57], ["Si", 0.44, -0.45, -2.66], ["C", -2.9, -1.61, 0.67], ["C", -0.67, -1.62, 2.91], ["C", 1.64, 0.69, 2.91], ["C", 1.62, 2.93, 0.66], ["C", -2.92, 0.68, -1.63], ["C", -0.68, 2.93, -1.64]]}}}, "notes": {"on all the methods": ["Charges from +4 to −2 were calculated, in a supercell of 72 atoms whose images lie 9.7 Å apart. There, at one mean-value k-point, away from Γ, VASP relaxed 90 defect structures with PBEsol, and then, with r²SCAN, the best at each charge that the defect held. A relaxation stops, often at its first step in the second functional, once it is predicted to gain under 4 meV more in the first or 8 meV in the second (16 after its first step), and that gain is counted. One that runs out of steps may have up to 50 meV left. The size correction (after Kumagai and Oba) uses a static permittivity of 9.9. Of the structures in PBEsol, 60 began from random distortions, at charges of +4, +3, +2, +1 and 0. Where PBEsol left other forms near the best there, the lowest few were relaxed in r²SCAN too. Last, three in PBEsol began from the best structure of a nearby charge. That stage found no clearly lower state that is counted.", "An electron that might trap itself beside it wasn't sought.", "Only the nearest neighbours are listed, so longer bonds may be left out.", "Every value leaves out spin–orbit coupling, which in r²SCAN hardly changes the host's gap.", "The host was relaxed with its symmetry kept. On a coarser k-mesh that both codes took, VASP's gap with the supercell's PAW files differs from our DFT code's in HSE06 by +0.004 eV (+0.2%), and in DD-RSH-CAM by +0.025 eV (+1.0%).", "DD-RSH-CAM's share of exact exchange comes from the electronic permittivity in r²SCAN, and wasn't made self-consistent. Fitted to the screening in the random-phase approximation on r²SCAN's bands, its inverse range is 1.45 Å⁻¹.", "The search can still miss a lower structure. In 91 settled defects of a random sample, twelve further random starting structures at each charge that they held lowered the least energy at some Fermi level by over 0.1 eV in 11, in r²SCAN's first supercell. The median of those falls was 0.4 eV (17% of the gap), and the largest 1.9 eV. Counting unstable charges too, 27 of 424 states fell by over 0.1 eV. This record's values include no such further random structures.", "To scale any error here, 0.1 eV is 4.5% of this crystal's gap in HSE06. The tests and other runs of ours that the methods' notes cite mostly used earlier builds of the programs."], "on r²SCAN": ["Aligned by the mean electrostatic potential, HSE06's valence-band top lies 0.49 eV below r²SCAN's, and its conduction-band bottom 0.01 eV above r²SCAN's, whose gap is 1.72 eV with the supercell's settings. Unless it is said below, a deep level stays put while those edges move, so its depth changes by that edge's shift.", "With r²SCAN, VASP also relaxed the states that are stable or nearly so in a larger supercell, of 144 atoms whose images lie 12.7 Å apart, and corrected them likewise. That changed their energies by −0.06 eV at +4, +0.01 eV at +3, −0.01 eV at +2, −0.09 eV at +1 and +0.07 eV at 0. The results include those changes, while the structures and the relaxation that follows a capture are the first cell's. Any other charge takes the change of the nearest one that was repeated. Counting from the valence-band top, the first cell alone gave (+3/+2) at 0.25 eV; (+2/+1) at 1.86 eV; (+1/0) at 1.90 eV. A still larger cell might move (+1/0) by up to as much again, either way.", "At a charge of 0, it has 7 Si at 2.26 to 2.73 Å and 3 C at 2.29 Å, where C had 4 Si at 1.89 Å, and lies 1.1 Å off the site. At a charge of +1, with one unpaired electron and 68% of the atoms' spin on one Ti, it has 3 C at 2.08 to 2.13 Å and 3 Si at 2.28 Å, where C had 4 Si at 1.89 Å (of which 1 Si is now 3.12 Å away), and lies 1.4 Å off the site. At a charge of +2, it has 3 C at 2.09 Å and 3 Si at 2.28 Å, where C had 4 Si at 1.89 Å (of which 1 Si is now 3.13 Å away), and lies 1.4 Å off the site. At a charge of +3, with one unpaired electron and 55% of the atoms' spin on one Ti, it has 3 C at 2.05 to 2.08 Å and 3 Si at 2.29 to 2.36 Å, where C had 4 Si at 1.89 Å (of which 1 Si is now 3.27 Å away), and lies 1.5 Å off the site.", "At a charge of +1 the defect can capture a hole from the valence-band top, which frees 1.78 eV. The atoms then move, by 0.5 amu^½ Å in mass-weighted distance, and give 0.21 eV to phonons, so the emission peaks at 1.57 eV. Of that relaxation, 0.11 eV is the correction for the cell's size, mostly for the ions' polarisation beyond it. The motion and its forces are only those within the cell. By the forces that set off that motion, the phonons' mean energy is 84 meV, and so the Huang–Rhys factor is 2.5. That makes the band 0.31 eV wide at half its height in the cold, and 0.32 eV at 300 K. The two states' parabolas cross 3.0 eV up, which is the classical barrier to capture without light. Any error in HSE06's gap passes into these energies. Stiff modes rule the phonons' mean energy, so the Huang–Rhys factor is a lower bound. This isn't the light of a transition within Ti's own d or f shells, which wasn't calculated. In our tests of an earlier version of this method in GaN, emission peaks were 0.15 to 0.9 eV too low, or 4 to 26% of its gap.", "Where Ti has a partly filled d or f shell, its levels are less sure, since r²SCAN misplaces such a shell. That near the valence-band top, and at so high a charge, (+3/+2) may not lie in the gap at all, given the error of the correction for the cell's size. No sure result came of the search for a distortion that traps a hole at a charge of 0, so a lower state at a charge of +1 may have been missed.", "With the Fermi level at the valence-band top, the formation energy is 14.56 eV at a charge of −2. By these runs that charge is never stable, and in a larger cell the defect may not keep it.", "At a charge of +4, where it isn't stable, the last carriers may be the band's own, which only so small a cell holds near the defect. The size correction reaches 3.4 eV in the first supercell, so the energy at a charge of +4 and +3 is less sure. The level (+3/+2) lies inside r²SCAN's own valence band, and would leave the gap if it moved with that edge to HSE06's.", "The chemical potentials rest on energies at 0 K in r²SCAN, by our DFT code, of the elements, the host and any competing phases, each relaxed within its symmetry and searched for lower magnetic states in small cells. Those phases were picked from lists of known and predicted crystals by earlier calculations and learned potentials' estimates, so one may have been missed. Unmeasured cells that seem to be only the host with a little of the guest weren't counted.", "The formation energy depends only on the difference between the two chemical potentials, and other pairs may give the same."], "on HSE06": ["Our DFT code then relaxed the perfect cell and eight of the defect's structures in HSE06, on the same lattice. The perfect cell's atoms hardly moved. The valence-band top is the perfect cell's highest level, moved by HSE06's step from its k-point to the true top, and the gap of 2.2 eV is HSE06's by our DFT code.", "At each structure's end our DFT code searched for a lower electronic state, with the net spin free. The atoms were held in that search, so it can miss a state that is lower only once they have moved. For the states that count it found none more than 0.03 eV lower.", "With r²SCAN, VASP also relaxed the states that are stable or nearly so in a larger supercell, of 144 atoms whose images lie 12.7 Å apart, and corrected them likewise. That changed their energies by −0.06 eV at +4, +0.01 eV at +3, −0.01 eV at +2, −0.09 eV at +1 and +0.07 eV at 0. HSE06 wasn't run in that cell, and its energies at those charges are given the same changes. A still larger cell might move a level by up to as much again, either way. Any other charge takes the change of the nearest one that was repeated.", "As the Fermi level rises through the gap, the defect's charge goes from +3 to +2, then +1, then 0. (+3/+2) lies 0.09 eV above the valence-band top and 2.14 eV below the conduction-band bottom. (+2/+1) lies 1.69 eV above the valence-band top and 0.54 eV below the conduction-band bottom. (+1/0) lies 2.05 eV above the valence-band top and 0.17 eV below the conduction-band bottom. No negative state was found to be stable in the gap (though the crossing (0/−1) lies only 0.48 eV inside the conduction band).", "Counting from the valence-band top, the study from r²SCAN's energies, in the same gap, has (+3/+2) at 0.22 eV; (+2/+1) at 1.78 eV; (+1/0) at 2.06 eV.", "At a charge of 0, it has 7 Si at 2.26 to 2.73 Å and 3 C at 2.27 Å, where C had 4 Si at 1.89 Å, and lies 1.1 Å off the site. At a charge of +1, with one unpaired electron and 37% of the atoms' spin on one Ti, it has 3 C at 2.06 to 2.11 Å and 3 Si at 2.26 Å, where C had 4 Si at 1.89 Å (of which 1 Si is now 3.11 Å away), and lies 1.4 Å off the site. At a charge of +2, it has 3 C at 2.07 Å and 3 Si at 2.29 Å, where C had 4 Si at 1.89 Å (of which 1 Si is now 3.15 Å away), and lies 1.4 Å off the site. At a charge of +3, with one unpaired electron and 60% of the atoms' spin on one Ti and one Si, it has 3 C at 2.03 to 2.07 Å and 3 Si at 2.29 to 2.37 Å, where C had 4 Si at 1.89 Å (of which 1 Si is now 3.29 Å away), and lies 1.5 Å off the site.", "The defect's own relaxation in HSE06 gained 0.02 eV at +4, 0.02 eV at +3, 0.02 eV at +2, 0.01 eV at +1, 0.01 eV at 0, 0.02 eV at −1 and 0.02 eV at −2.", "At a charge of +1 the defect can capture a hole from the valence-band top, which frees 1.69 eV. The atoms then move, by 0.5 amu^½ Å in mass-weighted distance, and give 0.23 eV to phonons, so the emission peaks at 1.46 eV. Of that relaxation, 0.11 eV is the correction for the cell's size, mostly for the ions' polarisation beyond it. The motion and its forces are only those within the cell. By the forces that set off that motion, the phonons' mean energy is 84 meV, and so the Huang–Rhys factor is 2.7. That makes the band 0.32 eV wide at half its height in the cold, and 0.34 eV at 300 K. The two states' parabolas cross 2.4 eV up, which is the classical barrier to capture without light. Any error in HSE06's gap passes into these energies. Stiff modes rule the phonons' mean energy, so the Huang–Rhys factor is a lower bound. This isn't the light of a transition within Ti's own d or f shells, which wasn't calculated. This hybrid's light, as it's calculated here, wasn't checked against measurement.", "Where Ti has a partly filled d or f shell, its levels are less sure, since its starting structures and spins come from semilocal functionals, and a hybrid too can misplace such a shell. That near the valence-band top, and at so high a charge, (+3/+2) may not lie in the gap at all, given the error of the correction for the cell's size. No sure result came of the search for a distortion that traps a hole at a charge of 0, so a lower state at a charge of +1 may have been missed."], "on DD-RSH-CAM": ["Our DFT code then relaxed the perfect cell and eight of the defect's structures in DD-RSH-CAM, on the same lattice. The perfect cell's atoms hardly moved. The valence-band top is the perfect cell's highest level, moved by DD-RSH-CAM's step from its k-point to the true top, and the gap of 2.4 eV is DD-RSH-CAM's by our DFT code. DD-RSH-CAM's share of exact exchange falls from 100% at short range to 15% at long range, which is the inverse of the crystal's electronic permittivity, and is half way between at 0.3 Å.", "At each structure's end our DFT code searched for a lower electronic state, with the net spin free. The atoms were held in that search, so it can miss a state that is lower only once they have moved. For the states that count it found none more than 0.03 eV lower.", "With r²SCAN, VASP also relaxed the states that are stable or nearly so in a larger supercell, of 144 atoms whose images lie 12.7 Å apart, and corrected them likewise. That changed their energies by −0.06 eV at +4, +0.01 eV at +3, −0.01 eV at +2, −0.09 eV at +1 and +0.07 eV at 0. DD-RSH-CAM wasn't run in that cell, and its energies at those charges are given the same changes. A still larger cell might move a level by up to as much again, either way. Any other charge takes the change of the nearest one that was repeated.", "As the Fermi level rises through the gap, the defect's charge goes from +3 to +2, then +1, then 0. (+3/+2) lies 0.26 eV above the valence-band top and 2.18 eV below the conduction-band bottom. (+2/+1) lies 1.82 eV above the valence-band top and 0.62 eV below the conduction-band bottom. (+1/0) lies 2.24 eV above the valence-band top and 0.21 eV below the conduction-band bottom. No negative state was found to be stable in the gap (though the crossing (0/−1) lies only 0.35 eV inside the conduction band).", "Counting from the valence-band top, the study from r²SCAN's energies, in HSE06's gap of 2.2 eV, has (+3/+2) at 0.22 eV; (+2/+1) at 1.78 eV; (+1/0) at 2.06 eV. That puts (+3/+2) 2.01 eV, (+2/+1) 0.45 eV and (+1/0) 0.16 eV below HSE06's conduction-band bottom.", "At a charge of 0, it has 3 C at 2.26 Å and 7 Si at 2.27 to 2.75 Å, where C had 4 Si at 1.89 Å, and lies 1.1 Å off the site. At a charge of +1, with one unpaired electron and 35% of the atoms' spin on one Ti, it has 3 C at 2.05 to 2.10 Å and 3 Si at 2.27 Å, where C had 4 Si at 1.89 Å (of which 1 Si is now 3.12 Å away), and lies 1.4 Å off the site. At a charge of +2, it has 3 C at 2.07 Å and 3 Si at 2.29 Å, where C had 4 Si at 1.89 Å (of which 1 Si is now 3.16 Å away), and lies 1.4 Å off the site. At a charge of +3, with one unpaired electron and 61% of the atoms' spin on one Ti and one Si, it has 3 C at 2.03 to 2.07 Å and 3 Si at 2.30 to 2.38 Å, where C had 4 Si at 1.89 Å (of which 1 Si is now 3.30 Å away), and lies 1.5 Å off the site.", "The defect's own relaxation in DD-RSH-CAM gained 0.02 eV at +4, 0.02 eV at +3, 0.02 eV at +2, 0.01 eV at +1, 0.01 eV at 0, 0.02 eV at −1 and 0.02 eV at −2.", "At a charge of +1 the defect can capture a hole from the valence-band top, which frees 1.82 eV. The atoms then move, by 0.5 amu^½ Å in mass-weighted distance, and give 0.21 eV to phonons, so the emission peaks at 1.61 eV. Of that relaxation, 0.10 eV is the correction for the cell's size, mostly for the ions' polarisation beyond it. The motion and its forces are only those within the cell. By the forces that set off that motion, the phonons' mean energy is 83 meV, and so the Huang–Rhys factor is 2.5. That makes the band 0.31 eV wide at half its height in the cold, and 0.32 eV at 300 K. The two states' parabolas cross 3.2 eV up, which is the classical barrier to capture without light. Any error in DD-RSH-CAM's gap passes into these energies. Stiff modes rule the phonons' mean energy, so the Huang–Rhys factor is a lower bound. This isn't the light of a transition within Ti's own d or f shells, which wasn't calculated. This hybrid's light, as it's calculated here, wasn't checked against measurement.", "Where Ti has a partly filled d or f shell, its levels are less sure, since its starting structures and spins come from semilocal functionals, and a hybrid too can misplace such a shell. That near the valence-band top, and at so high a charge, (+3/+2) may not lie in the gap at all, given the error of the correction for the cell's size. No sure result came of the search for a distortion that traps a hole at a charge of 0, so a lower state at a charge of +1 may have been missed."]}, "run_times": ["HSE06 single point, with a search for lower states, in our DFT code (72 atoms): 85 s on 8 vCPUs (AMD EPYC).", "HSE06 relaxation, with a search for lower states, in our DFT code (72 atoms): 34 s on 8 vCPUs (AMD EPYC).", "HSE06 band edges of the host in our DFT code (2 atoms): 5 s on 16 vCPUs (AMD EPYC).", "HSE06 relaxation, with a search for lower states, in our DFT code, 8 runs (72 atoms): 13 to 24 s each on one H200.", "DD-RSH-CAM single point, with a search for lower states, in our DFT code (72 atoms): 107 s on 8 vCPUs (AMD EPYC).", "DD-RSH-CAM relaxation, with a search for lower states, in our DFT code (72 atoms): 48 s on 8 vCPUs (AMD EPYC).", "DD-RSH-CAM band edges of the host in our DFT code (2 atoms): 7 s on 16 vCPUs (AMD EPYC).", "DD-RSH-CAM relaxation, with a search for lower states, in our DFT code, 8 runs (72 atoms): 24 to 41 s each on one H200.", "HSE06 single point, with a search for lower states, in our DFT code (72 atoms): 11 s on one H200.", "DD-RSH-CAM single point, with a search for lower states, in our DFT code (72 atoms): 11 s on one H200.", "HSE06 single point of a reference in our DFT code, 2 runs (2 to 4 atoms): 16 to 27 s each on 8 vCPUs (AMD EPYC).", "r²SCAN single point, with a search for lower states, in our DFT code, 5 runs (72 atoms): 30 to 90 s each on 8 vCPUs (AMD EPYC, Intel Xeon).", "r²SCAN single point of a reference in our DFT code, 2 runs (2 to 4 atoms): 4 to 8 s each on 8 vCPUs (AMD EPYC).", "G₀W₀ of the host in our DFT code (2 atoms): 5 s on 16 vCPUs (AMD EPYC).", "G₀W₀ of a doped supercell in our DFT code, 2 runs (72 atoms): 25 s each on 16 vCPUs (AMD EPYC, Intel Xeon)."]}